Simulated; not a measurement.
{"formula": "Ba4AgInSe6", "space_group": "P2_1/c", "property": "relaxed structure and formation energy", "method": {"name": "r²SCAN+rVV10", "program": "dft"}, "notes": ["A learned potential took the relaxation's first steps, and DFT finished it. No distortion of lower symmetry was looked for, except any that an order of spins or orbitals brings, so the crystal may be unstable against one.", "The hull is built from a list of measured and predicted phases of these elements, in the same method. Most of those were relaxed by a learned potential and then loosely by DFT, which in a few left the potential's cell as it was.", "In our tests the cohesive energies of 22 transition metals missed by 0.4 eV per atom on average, and a compound carries its elements' errors in proportion.", "A label such as Ba1 counts that element's sites, in the structure's order.", "The formation energy is relative to fcc Ag, bcc Ba, fcc In and trigonal Se.", "Our list of phases has no other structure of this formula, so none was compared.", "r²SCAN+rVV10 puts Cu's and Ag's filled d levels too high, so such a compound's gap is typically 0.6 to 1.1 eV too narrow, and can close."], "structure": {"cell": {"a": 9.02, "b": 9.198, "c": 18.445, "beta": 104.12}, "sites": [["Ag", "4e", 0.0604, 0.1302, 0.3645], ["Ba", "4e", 0.0985, 0.7439, 0.4599], ["Ba", "4e", 0.2182, 0.5781, 0.7135], ["Ba", "4e", 0.2553, 0.0753, 0.7863], ["Ba", "4e", 0.3882, 0.241, 0.0386], ["In", "4e", 0.444, 0.6221, 0.1335], ["Se", "4e", 0.014, 0.6925, 0.281], ["Se", "4e", 0.092, 0.1111, 0.9301], ["Se", "4e", 0.1808, 0.0081, 0.598], ["Se", "4e", 0.3328, 0.5132, 0.9027], ["Se", "4e", 0.4122, 0.6224, 0.5729], ["Se", "4e", 0.4865, 0.1855, 0.2254]], "relaxed_in": "r²SCAN+rVV10", "before_relaxation": {"source": "a guess, made by putting other elements into another crystal's structure, and relaxing or resizing it with learned potentials", "space_group": "P2_1/c", "cell": {"a": 9.086, "b": 9.28, "c": 18.609, "beta": 104.11}, "sites": [["Ag", "4e", 0.0602, 0.1288, 0.3659], ["Ba", "4e", 0.0974, 0.7404, 0.4596], ["Ba", "4e", 0.2177, 0.5772, 0.7146], ["Ba", "4e", 0.2534, 0.0753, 0.7854], ["Ba", "4e", 0.3879, 0.2417, 0.0375], ["In", "4e", 0.4426, 0.623, 0.1336], ["Se", "4e", 0.0137, 0.6916, 0.2799], ["Se", "4e", 0.0928, 0.1128, 0.9299], ["Se", "4e", 0.1818, 0.0077, 0.597], ["Se", "4e", 0.3359, 0.5119, 0.9024], ["Se", "4e", 0.4114, 0.6235, 0.5728], ["Se", "4e", 0.4881, 0.1855, 0.2268]]}}, "values": {"formation_energy_eV_per_atom": -1.801, "energy_above_hull_meV_per_atom": 0, "cohesive_energy_eV_per_atom": 4.38, "band_gap_eV": 1.69, "gap_is_direct": true, "least_direct_gap_eV": 1.69, "density_g_per_cm3": 5.58, "volume_Å3_per_atom": 30.92, "magnetic_order": "none", "dimensions_of_bonding": 3, "is_polar": false, "nearest_neighbours_Å": {"In–Se": 2.59, "Ag–Se": 2.65, "Ba–Se": 3.16}, "neighbours": {"Ag": "4 Se at 2.65 to 2.75 Å [AgSe₄ tetrahedron, angles 104 to 115°]", "Ba1 and Ba4": "7 Se at 3.16 to 3.49 Å", "Ba2 and Ba3": "7 Se at 3.24 to 3.49 Å", "In": "4 Se (3 at 2.59 and 1 at 2.60 Å) [InSe₄ tetrahedron, angles 102 to 116°]", "Se1 and Se2": "1 Ag at 2.65 to 2.66 Å and 5 Ba at 3.16 to 3.37 Å", "Se3 and Se4": "1 In at 2.59 to 2.60 Å, 1 Ag at 2.73 to 2.75 Å (In–Se–Ag 114 to 117°) and 4 Ba at 3.32 to 3.49 Å", "Se5 and Se6": "1 In at 2.59 Å and 5 Ba at 3.24 to 3.49 Å"}, "shortest_distances_of_other_pairs_Å": {"Ag–Ba": 3.71, "Ba–In": 3.9}, "lowest_mixture_of_other_formulas": [{"formula": "BaSe", "space_group": "Fm-3m", "share_of_atoms": 0.417, "formation_energy_eV_per_atom": -2.395, "structure_is_from": "the Materials Project"}, {"formula": "Ba2In2Se5", "space_group": "Pbca", "share_of_atoms": 0.375, "formation_energy_eV_per_atom": -1.519, "structure_is_from": "the Materials Project"}, {"formula": "BaAg2Se2", "space_group": "Pnma", "share_of_atoms": 0.208, "formation_energy_eV_per_atom": -1.047, "structure_is_by_analogy": true}], "energy_above_that_mixture_meV_per_atom": -15}, "notes_on_the_results": {"notes": ["Through its 4 Se, Ag shares edges with 7 Ba, and corners with 4 Ba and 2 In. Through its 7 Se, Ba1 shares edges with 2 Ag, 11 Ba and 1 In, and corners with 2 Ag, 3 Ba and 2 In. Through their 7 Se, Ba2 and Ba3 each share faces with 2 Ba, edges with 2 Ag, 7 Ba and 2 In, and corners with 7 Ba. Through its 7 Se, Ba4 shares edges with 1 Ag, 11 Ba and 2 In, and corners with 2 Ag, 3 Ba and 2 In. Through its 4 Se, In shares edges with 7 Ba, and corners with 2 Ag and 4 Ba.", "The relaxed crystal is itself among the listed phases, one built by analogy with a form of Ba₄AgInS₆.", "No moments survive from a start with parallel spins.", "The band gap is direct, at Γ."], "on_the_method": {"known_error": "On compounds with a large volume per atom in our tests, it missed measured formation enthalpies by 0.06 eV per atom and volumes by 1.7% on average. Its competing phases and elements may have used any of our builds. Put on one zero, their energies agreed within 0.13 meV per atom in nine of ten, but about one magnetic run in fifty ended in another state."}}, "run_times": {"relaxation_and_ground_state": ["The learned potential PET-MAD, first guess at the structure, which DFT may not use (48 atoms): 11 s on 4 vCPUs (AMD EPYC).", "r²SCAN+rVV10 single point, 2 runs (48 atoms): 29 s (9 k-points, spin-polarised) and 38 s (32 k-points) on 16 vCPUs (Intel Xeon).", "r²SCAN+rVV10 relaxation (48 atoms, 9 k-points, 6 steps): 48 s on 16 vCPUs (Intel Xeon).", "r²SCAN+rVV10 single point with band energies, 2 runs (48 atoms, 9 k-points): 48 s (bands at 5 k-points) and 49 s (bands at 45 k-points) on 16 vCPUs.", "Together these used 57 vCPU-minutes."]}}